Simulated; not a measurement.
{"formula": "Ba8RhAu2Sn", "space_group": "P2/m", "property": "orbital make-up of the electronic states", "method": {"name": "r²SCAN, with Löwdin's projections of the states", "program": "our DFT code", "known_error": "In our tests on 61 crystals, our DFT code and VASP agreed within 0.05 eV on a centre and 1 point on a share nine times in ten, but another choice of orbitals often changes a share by 10 to 60% of itself, and typically moves a centre by 0.1 eV, or by 0.3 for an early metal's d and 0.7 for a metal's p."}, "notes": ["Our DFT code projects the states on free atoms' orbitals, made orthogonal by Löwdin's method, and our own script averages over energy, so counts and shares are approximate.", "A shell's centre is the mean energy of the middle 80% of its filled states, over all its element's atoms, and its marks are the means around their 10% and 90% points. Its count includes its share of the bonds, so a formally empty shell has one too.", "Energies are from the Fermi level, and states are counted down to −12 eV, or −17 for Ba 5p, Sn 5s and Sn 5p. A shell may have gaps between its marks, so its centre is a mean and needn't be a level. Weight in a distant band can pull a mark far out, and the centre too.", "Densities of states are of both spins, and are converged to about 5%, except beside narrow peaks and in dips. Those at the Fermi level are averaged over about 0.1 eV, so beside a steep edge they take in its tail.", "The rest of the states lies in shells that aren't named, such as most elements' outer s, or in no orbital, as between the atoms. Most metals' empty p shells aren't projected on, so their neighbours' counts and shares take in part of that weight.", "The empty d shell of Ba is projected on for the shares, and not for the counts.", "The d shell of Ba is wide enough to take in part of the neighbours' states, so its weight at the Fermi level can be too high.", "These states are calculated without spin–orbit coupling, which would split Au 5d, Ba 5p and Sn 5p."], "caution": "The crystal's structure or ground state is in some doubt; see the notes after the results.", "structure": {"cell": {"a": 7.692, "b": 9.936, "c": 7.734, "beta": 91.15}, "sites": [["Ba", "2m", 0.2782, 0, 0.7026], ["Ba", "2n", 0.293, 0.5, 0.6781], ["Ba", "4o", 0.2016, 0.2218, 0.1842], ["Rh", "1a", 0, 0, 0], ["Au", "2l", 0.5, 0.2448, 0.5], ["Sn", "1b", 0, 0.5, 0]], "relaxed_in": "r²SCAN", "starting_structure": "a calculated one from the Alexandria database"}, "values": {"filled_shells": {"Ba 5p": {"electrons_per_atom": 6.0, "centre_eV": -14.4, "lower_mark_eV": -14.8, "upper_mark_eV": -14.1}, "Rh 4d": {"electrons_per_atom": 9.1, "centre_eV": -1.86, "lower_mark_eV": -2.0, "upper_mark_eV": -1.7}, "Au 5d": {"electrons_per_atom": 9.9, "centre_eV": -4.78, "lower_mark_eV": -4.8, "upper_mark_eV": -4.7}, "Sn 5s": {"electrons_per_atom": 1.8, "centre_eV": -6.61, "lower_mark_eV": -6.7, "upper_mark_eV": -4.9}, "Sn 5p": {"electrons_per_atom": 4.2, "centre_eV": -1.12, "lower_mark_eV": -2.3, "upper_mark_eV": -0.3}}, "states_at_the_fermi_level_per_eV_per_atom": 0.85, "mean_states_per_eV_per_atom_in_ranges_from_the_fermi_level": {"−1.5 to 0 eV": 0.72, "−0.3 to 0 eV": 0.68, "0 to 0.3 eV": 0.82, "0 to 1.5 eV": 1.3}, "shares_at_the_fermi_level_percent": {"Ba 5d": 59, "Sn 5p": 9, "Rh 4d": 1, "Sn 5s": 1, "the rest": 29}, "states_at_the_fermi_level_per_eV_per_atom_of_its_element": {"Ba 5d": 0.76, "Rh 4d": 0.11, "Au 5d": 0.016, "Sn 5s": 0.062, "Sn 5p": 0.97}}, "ground_state": {"method": "r²SCAN", "program": "our DFT code", "energy_above_hull_meV_per_atom": 89, "magnetic_order": "none"}, "notes_on_the_results": {"notes": ["Within 1.5 eV of the Fermi level the density of states, per eV and atom and averaged over about 0.1 eV, is highest (1.97) at +1.05 eV. Within 1.5 eV of the Fermi level it is lowest (0.40) at −0.90 eV.", "The remaining notes are on the crystal's structure and ground state.", "Started from a learned potential's guess instead, DFT relaxes the crystal into another form, with space group Pmmm and 42.15 Å³ per atom, which is 11 meV per atom lower, and which the energy above the hull doesn't count."]}, "run_times": {"this_property": ["Our DFT code, r²SCAN single point with density of states, 2 runs (12 atoms, 100 k-points, 567-point k-mesh for the density of states): 54 to 61 s each on 16 vCPUs (AMD EPYC).", "Of these, the runs added for the analysis of the shells (methods run: r²SCAN) used 14 vCPU-minutes.", "Of these, the runs added for the analysis of the Fermi level (methods run: r²SCAN) used 16 vCPU-minutes.", "A calculation may also rest on runs that weren't added for it."]}}